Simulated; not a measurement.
{"formula": "C10H12N2O3S", "space_group": "P-1", "property": "refractive index and optical absorption", "method": {"name": "r²SCAN+rVV10 by independent particles, moved to HSE06's gap, without excitons, local fields, phonons or spin–orbit coupling", "program": "dft", "known_error": "In our tests on three crystals of molecules or rare-gas atoms the refractive index was 6 to 9% too high, partly because their relaxed cells are denser than the measured ones."}, "notes": ["Local fields, which are strong in a molecule or a molecular ion, would lower the index most along its bonds, and can halve the birefringence, though they hardly changed a carbonate's.", "The onsets rest on HSE06's gap, which is too narrow in such crystals, and leave out excitons, which lower a real edge and so take back much of that error, or reverse it. In our two tests, that gap lay 0.3 and 0.4 eV above the measured edge of absorption.", "Coordinates of k are in the reciprocal axes of the conventional cell.", "The remaining notes are on the crystal's structure and ground state.", "In a crystal of molecules, the gap in r²SCAN+rVV10 was typically 35 to 45% narrower than by G₀W₀ in our tests."], "values": {"refractive_index_at_long_wavelengths": 1.85, "electronic_permittivity": 3.44, "refractive_index_at_589_nm": 1.95, "refractive_index_at_589_nm_by_polarisation": {"at 33° from c": 1.66, "at 42° from b": 1.9, "at 51° from a": 2.26}, "birefringence_at_long_wavelengths": 0.461, "birefringence_at_589_nm": 0.603, "abbe_number": 9.2, "onset_of_direct_absorption_at_1_per_μm_eV": 3.24, "onset_above_band_gap_eV": 0.06, "onset_of_direct_absorption_at_10_per_μm_eV": 3.24, "direct_absorption_at_589_nm_per_μm": 0, "efficiency_of_an_ideal_solar_cell_0.5_μm_thick_by_direct_absorption_percent": 2.5}, "structure": {"cell": {"a": 6.652, "b": 7.97, "c": 9.947, "alpha": 89.13, "beta": 89.12, "gamma": 85.91}, "sites": [["C", "2i", -0.0089, 0.2467, 0.0149], ["C", "2i", 0.0671, 0.6513, 0.0952], ["C", "2i", 0.0766, 0.4094, 0.8191], ["C", "2i", 0.1086, 0.9043, 0.7907], ["C", "2i", 0.1951, 0.2056, 0.0384], ["C", "2i", 0.2325, 0.904, 0.4418], ["C", "2i", 0.2807, 0.3701, 0.8427], ["C", "2i", 0.3004, 0.546, 0.3984], ["C", "2i", 0.3395, 0.2689, 0.9525], ["C", "2i", 0.4364, 0.6326, 0.3202], ["H", "2i", 0.02, 0.0194, 0.8193], ["H", "2i", 0.0237, 0.8339, 0.7198], ["H", "2i", 0.0335, 0.4899, 0.734], ["H", "2i", 0.0865, 0.8661, 0.4101], ["H", "2i", 0.2256, 0.6161, 0.1087], ["H", "2i", 0.1799, 0.6081, 0.4562], ["H", "2i", 0.2443, 0.1289, 0.124], ["H", "2i", 0.2505, 0.937, 0.7453], ["H", "2i", 0.229, 0.0406, 0.4487], ["H", "2i", 0.2749, 0.8462, 0.5379], ["H", "2i", 0.4182, 0.5746, 0.7486], ["H", "2i", 0.4979, 0.2404, 0.9735], ["O", "2i", 0.1523, 0.3123, 0.4629], ["O", "2i", 0.1618, 0.8033, 0.9059], ["O", "2i", 0.4268, 0.2803, 0.3395], ["N", "2i", 0.2947, 0.3747, 0.4], ["N", "2i", 0.4228, 0.4463, 0.758], ["S", "2i", 0.4254, 0.8514, 0.3184]], "relaxed_in": "r²SCAN+rVV10", "starting_structure": "a measured one from the Crystallography Open Database"}, "ground_state": {"method": "r²SCAN+rVV10", "program": "dft", "energy_above_hull_meV_per_atom": 331, "magnetic_order": "none"}, "notes_on_the_results": {"notes": ["Every transition is moved up by 0.73 eV, which makes the least direct gap 3.24 eV, as in HSE06. The band gap in HSE06 is 3.18 eV, and without phonons nothing is absorbed between the two.", "The transition across r²SCAN+rVV10's least direct gap, at a point near k = (0.3, −0.46, 0.33), is weak: its Kane energy 2|p|²/m is 0.54 eV, as a mean over polarisations. The first transition at that point whose mean Kane energy is 1 eV or more lies 1.89 eV higher. But absorption is strong just above that gap, so the transition across the least direct gap doesn't describe the edge.", "Some polarisation reaches 1 per μm at 3.24 eV, and at 3.44 eV all of them do, a spread of 0.20 eV. The first polarisation lies at 48° from a and the last at 43° from a, 89° apart.", "Up to 10 eV, the mean ε₂, smoothed by 0.1 eV, has 7 peaks, of which the lowest in energy and the most prominent are 3.4 at 3.4 eV, 3.8 at 3.9 eV, 3.2 at 5.4 eV and 3.0 at 6.2 eV.", "Sunlight (AM1.5G) offers 1.1 mA/cm² above the band gap of 3.18 eV, of which a film 500 nm thick on a mirror, with no reflection at its front, absorbs 1.0 by direct transitions. With only the radiative loss of a perfect absorber with that gap, a film's efficiency would be 2.5%.", "The remaining notes are on the crystal's structure and ground state.", "Its volume ends 7% smaller than in the measured structure from which it began. The calculation leaves out thermal and zero-point expansion."]}, "run_times": {"this_property": ["HSE06 single point with band energies (56 atoms, 24 k-points, bands at 8 k-points): 74 s on 32 vCPUs (Intel Xeon).", "r²SCAN+rVV10 single point with independent-particle optics (56 atoms, 36 k-points, 18-point k-mesh for the optics, 217 bands, k·p interpolation between the k-points): 85 s on 16 vCPUs (Intel Xeon).", "r²SCAN+rVV10 single point with independent-particle optics (56 atoms, 36 k-points, 1 k-point for the optics, 78 empty bands): 42 s on 16 vCPUs (Intel Xeon).", "Together these used 73 vCPU-minutes."]}}